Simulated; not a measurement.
{"formula": "LiScO2", "space_group": "I4_1/amd", "property": "point defect", "of": {"defect": "interstitial H"}, "method": {"name": "HSE06 supercell at one k-point, with the atoms held where r²SCAN left them after a search in PBEsol, and corrected for its size", "program": "VASP 6.6.1, with our DFT code for the band gap and the permittivities, and pydefect 0.10.1 for the correction", "known_error": "Hydrogen's levels were 0.09 eV from measured ones on average in eight semiconductors, though in wide gaps it came out deep where a shallow state is also seen."}, "notes": ["Charges from +1 to −1 were calculated, in a supercell of 96 atoms whose images lie 10.0 Å apart. There, at one mean-value k-point, away from Γ, VASP relaxed ten defect structures with PBEsol, and then, with r²SCAN, the best at each charge that the defect held. A relaxation stops, often at its first step in the second functional, once it is predicted to gain under 4 meV more in the first or 8 meV in the second, and that gain is counted. One that runs out of steps may have up to 50 meV left. The size correction (after Kumagai and Oba) uses a static permittivity of 17 to 35 by axis.", "Only its likeliest places were calculated, so a lower one may have been missed. Only the nearest neighbours are listed, so longer bonds may be left out.", "The remaining notes are on the crystal's structure and ground state.", "The gap in r²SCAN is typically 20 to 30% too narrow, by our tests."], "caution": "Some of these results are doubtful; see the notes after them.", "structure": {"origin_choice": 2, "cell": {"a": 4.18, "c": 9.277}, "sites": [["Li", "4a", 0, 0.75, 0.125], ["Sc", "4b", 0, 0.25, 0.375], ["O", "8e", 0, 0.25, 0.1461]], "relaxed_in": "r²SCAN", "starting_structure": "a calculated one from the Materials Project"}, "values": {"host_band_gap_eV": 5.75, "stable_charges": [1, -1], "transition_levels": [{"charges": "+1/-1", "above_valence_band_eV": 4.42, "below_conduction_band_eV": 1.33}]}, "ground_state": {"method": "r²SCAN", "program": "our DFT code", "energy_above_hull_meV_per_atom": 0, "magnetic_order": "none"}, "notes_on_the_results": {"notes": ["VASP then ran HSE06 on four of the defect's structures and on the perfect cell, with the atoms held. Those are the states that were stable in r²SCAN or might become so, and the hybrid hasn't tested any other charge. The valence-band top is the perfect cell's highest level, moved by r²SCAN's step from its k-point to the true top, and the gap of 5.8 eV is HSE06's by our DFT code.", "As the Fermi level rises through the gap, the defect's charge goes from +1 to −1. (+1/−1) lies 4.42 eV above the valence-band top and 1.33 eV below the conduction-band bottom. It takes more than one electron at once (negative U), and there the charge 0 lies 1.22 eV higher.", "Counting from the valence-band top, the study from r²SCAN's energies, in the same gap, has (+1/−1) at 4.31 eV.", "At a charge of +1, it has 1 O at 0.98 Å. At a charge of −1, it has 2 Li at 1.84 Å, 2 Sc at 1.89 Å and 4 O at 2.16 to 2.21 Å.", "HSE06 often makes so wide a gap too narrow, by a few tenths of an eV or, in the widest, by over 2 eV, so levels may lie further from one edge or both than is given, and one just inside the true gap may be missed.", "The remaining notes are on the crystal's structure and ground state.", "Learned potentials relaxed some other structures of this formula and put them higher, and DFT didn't calculate them, so one may still be lower."]}, "run_times": {"this_property": ["Our DFT code, r²SCAN single point (8 atoms, 128 k-points): 4 s on 4 vCPUs (Intel Xeon 6975P-C).", "Our DFT code, HSE06 single point with band energies (8 atoms, 75 k-points, bands at 2 k-points): 14 s on 16 vCPUs (Intel Xeon).", "Our DFT code, r²SCAN single point with band energies (8 atoms, 245 k-points, bands at 4 k-points): 10 s on 4 vCPUs (Intel Xeon).", "Our DFT code, r²SCAN DFPT Γ-point phonons, permittivity and Born charges with their ground state (8 atoms, 128 k-points, further k-points of its own for the field's response): 22 s on 4 vCPUs (AMD EPYC).", "pydefect, finite-size charge corrections, 15 runs: 2 to 5 s each on 4 vCPUs (AMD EPYC), summing to 48 s.", "Its runs, timed or not, include those on the perfect crystal, and the semilocal search for the defect's structures."]}}